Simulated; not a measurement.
{"property": "adsorption energy", "adsorbate": "HCOOH", "adsorbate_name": "formic acid", "adsorbate_formula": "CH2O2", "surface": "bare MgO(100)", "series": ["Adsorption of HCOOH on bare oxides, changing the oxide"], "definition": "The energy of the slab with one adsorbate, less those of the relaxed clean slab and the free adsorbate, so that a negative one means binding. It has no zero-point, thermal or spin–orbit term.", "method": "Plane-wave PAW DFT, with a dipole correction and Gaussian smearing of 0.01 eV, extrapolated to none. r²SCAN+rVV10 relaxed the slabs at a cutoff of 570 eV with the Γ point. rev-vdW-DF2, RPBE-D3, HSE06-D3 and ωB97M-V are self-consistent single points on those structures, at 510 eV (570 for ωB97M-V). D3 is the dftd3 library's, with zero damping for RPBE and Becke–Johnson damping for HSE06. The free adsorbate is in a box, at Γ. The DFT code's cutoffs are the middle of a smooth edge, and its single points have its search for lower electronic states. The slab's runs have no spin, and that with the adsorbate was tested for a magnetic state.", "slab": "The slab was cut from the bulk crystal, with 3 planes, of which the lowest is held. Its back is bare and relaxed. Its cell has 48 Mg and 48 O, and one adsorbate on one side, which is 0.71 per nm².", "search": "The learned potential PET-MAD with D3 proposed poses from 80 starts and 48 further moves, and a second search proposed other sites for a product. DFT took a few steps in 12 trials, and went on to relax 4. The search was for the whole molecule, and didn't look for its reactions, whose products may lie much lower. Starts were put in contact, so a barrier may lie between the gas and a structure here.", "known_errors": "Against 25 measured energies of small molecules on bare MgO, TiO₂ and ZnO, r²SCAN+rVV10 passed our check. It missed them by 0.12 eV on average (20% of their mean), always binding too strongly, and changes between like cases by 0.08 eV (23%). The other methods' errors in the energies were 9% in rev-vdW-DF2, 17% in RPBE-D3, 24% in HSE06-D3 and 19% in ωB97M-V. In 76 adsorptions of molecules on silicon and, less often, its oxide and nitride, mostly weak ones, the mean differences from our values corrected to CCSD(T) were 8% (0.05 eV) for r²SCAN+rVV10, 10% for rev-vdW-DF2, 12% for ωB97M-V, 15% for RPBE-D3 and 17% for HSE06-D3. In 70 random cases, two searches that were at least as thorough as this one differed by over 0.05 eV in five (by up to 1.2 eV, or about 50%), and in a sixth only one of them found a minimum with the molecule whole. So a lower structure is missed in a few per cent or more. In 25 cases, 1.3 to 2 times the area moved the energy by 0.02 eV on average (1%), and 0.19 at most. In 27 cases on nine crystalline faces, a slab half as thick again moved it by 0.01 eV on average (1%) and 0.08 at most, but on rutile TiO₂(110) the thickness moved it by up to 0.3 eV (12%).", "adsorption_energy_eV": {"r²SCAN+rVV10": -0.63, "rev-vdW-DF2": -0.38, "RPBE-D3": -0.25, "HSE06-D3": -0.67, "ωB97M-V": -0.55}, "agreement": "The 5 functionals agree on the sign. They span 0.42 eV, or 67% of r²SCAN+rVV10's value.", "lower_product_from_another_start": {"about": "So in r²SCAN+rVV10 the whole adsorbate is at best metastable. The barrier to this wasn't calculated and may be high, and other products may lie lower.", "binding": "It is split into CHO2 (bonded to the surface's Mg) and H (bonded to the surface's O). Within the adsorbate 1 O–H bond opened.", "energy_from_the_same_zero_eV": {"r²SCAN+rVV10": -1.65, "rev-vdW-DF2": -1.37, "RPBE-D3": -1.39, "HSE06-D3": -1.67, "ωB97M-V": -1.59}}, "log10_of_the_desorption_rate_per_s": {"about": "Only an estimate, which takes the binding energy for the barrier. Its prefactor of 1e16 per second is assumed, and could be off by two or three powers of ten. Each 0.1 eV of error in the energy is about another, and r²SCAN+rVV10 mostly binds too strongly, so the true rate is probably higher, and may lie outside the range. A reaction may come first.", "150 °C": {"r²SCAN+rVV10": 8, "range_over_the_functionals": [8, 13]}, "300 °C": {"r²SCAN+rVV10": 10, "range_over_the_functionals": [10, 14]}}, "in_r²SCAN+rVV10": {"geometry": {"about": "A bond here is a distance within 0.4 Å of the sum of two covalent radii, or 0.3 Å with H.", "binding": "2 of its O are each bonded to 1 Mg of the surface; its C is bonded to 1 O of the surface.", "bonds_to_the_surface": {"adsorbate O (which had bonds to 1 C) to surface Mg (which had bonds to 5 O)": {"ang": [2.03], "bond_index_ICOBI": [0.15]}, "adsorbate O (which had bonds to 1 C and 1 H) to surface Mg (which had bonds to 5 O)": {"ang": [2.08], "bond_index_ICOBI": [0.13]}, "adsorbate C (which had bonds to 1 H and 2 O) to surface O (which had bonds to 5 Mg)": {"ang": [1.49], "bond_index_ICOBI": [0.84]}}, "height_of_its_lowest_C_over_the_outermost_Mg_and_O_ang": 1.75, "its_most_changed_bonds_free_and_adsorbed_ang": {"C–O": [[1.343, 1.501], [1.197, 1.283]], "C–H": [[1.098, 1.11]], "O–H": [[0.97, 0.965]]}, "largest_move_in_the_slab_but_for_H_ang": {"O": 0.31}, "shortest_distance_to_its_periodic_images_ang": 9.39}, "parts_of_the_energy_eV": {"straining_the_slab": 0.82, "straining_the_adsorbate": 1.87, "joining_the_two_in_those_shapes": -3.32}, "rVV10's_term_within_the_whole_eV": -0.21, "bader_charges_e": {"net_on_the_adsorbate's_atoms": -0.39, "at_its_closest_bonds_before_and_after": {"adsorbate O (which had bonds to 1 C)": [-1.21, -1.36], "adsorbate O (which had bonds to 1 C and 1 H)": [-1.15, -1.16], "surface Mg (which had bonds to 5 O)": [1.74, 1.75], "adsorbate C (which had bonds to 1 H and 2 O)": [1.7, 1.57]}}, "dipole_of_the_free_adsorbate_debye": 1.55, "shift_of_the_vacuum_level_on_adsorption_eV": 0.42, "vibrations": {"about": "Harmonic and unscaled. The slab is fixed but for atoms bonded to the adsorbate (unless 6.5 or more times as heavy as their partner), so some modes are partly the slab's. The zero-point change is with all of it fixed. The adsorbed list has only modes with over 12% of their kinetic energy on the adsorbate. Modes against the surface are rough, and those under 100 cm⁻¹ aren't listed.", "free_per_cm": [3706, 3030, 1809, 1400, 1300, 1117, 1044, 693, 631], "adsorbed_per_cm": [3763, 2841, 1430, 1333, 1312, 1166, 890, 764, 655, 586, 538, 462, 432, 400, 320, 305, 277, 237, 173, 160, 125, 123], "change_of_zero_point_energy_on_adsorption_eV": 0.07}, "other_relaxed_structures": [{"binding": "1 of its O is bonded to 1 Mg of the surface.", "closest_bonds": ["adsorbate O (which had bonds to 1 C) to surface Mg (which had bonds to 5 O), 2.20 Å"], "energy_from_the_same_zero_eV": -0.52}], "structure": {"about": "In Å, from the slab's nearest atom, with z along the outward normal.", "cell_ang": [[11.866, 0.0, 0.0], [0.0, 11.866, 0.0], [0.0, 0.0, 21.0]], "adsorbate": ["O -1.09 1.13 1.74", "C 0.13 0.31 1.45", "O 1.21 0.95 1.72", "H -0.71 1.86 2.25", "H -0.04 -0.65 2.00"], "nearest_atoms_of_the_slab": ["O 0.00 0.00 0.00", "Mg 1.65 1.65 -0.13", "Mg -1.52 1.64 -0.22", "Mg -1.50 -1.46 -0.32", "Mg 1.62 -1.44 -0.31", "O 3.05 0.07 -0.35", "O 0.06 3.08 -0.30", "O -2.94 0.07 -0.33", "O 0.06 -2.87 -0.28", "O -2.94 3.08 -0.30", "O 3.06 3.08 -0.29", "Mg -1.42 4.55 -0.34"]}}, "orbital_levels_from_the_vacuum_eV": {"about": "A thin slab's edges differ from a thick crystal's, and may be those of either face. An empty level within 1.2 eV of the vacuum is left out.", "r²SCAN+rVV10": {"clean_slab_over_the_whole_zone": {"highest_filled": -5.45, "lowest_empty": -1.36}, "free_adsorbate": {"highest_filled": -7.23}, "with_the_adsorbate_on_the_mesh": {"highest_filled": -5.8, "lowest_empty": -1.68, "shares_of_those_on_the_adsorbate": [0.4, 0.02]}}, "HSE06": {"clean_slab_over_the_whole_zone": {"highest_filled": -6.1, "lowest_empty": -1.22}, "free_adsorbate": {"highest_filled": -8.21}, "with_the_adsorbate_on_the_mesh": {"highest_filled": -6.51, "lowest_empty": -1.57, "shares_of_those_on_the_adsorbate": [0.22, 0.02]}}}, "runs_below": "They are those on the slab with its adsorbate, and any that ran out of memory. The references' had like inputs, and are left out with their warnings. The first steps were stopped after six on purpose, which the DFT code can call a failure.", "run_times": ["search for poses with the learned potential PET-MAD-S 1.6.0 and D3 (101 atoms): 955 s on 16 vCPUs (AMD EPYC).", "r²SCAN+rVV10 first steps from several poses in the DFT code, 4 runs (101 atoms): 117 to 582 s each on 8 vCPUs (AMD EPYC, Intel Xeon).", "r²SCAN+rVV10 relaxation, 2 runs (101 atoms): 124 to 130 s each on 8 vCPUs (AMD EPYC, Intel Xeon).", "relaxations with a learned potential, and not DFT (101 atoms): 28 s on one shared H100.", "r²SCAN+rVV10 forces at displaced structures, for vibrations, in the DFT code (101 atoms): 905 s on 8 vCPUs (AMD EPYC).", "r²SCAN+rVV10 single point, 3 runs (101 atoms): 81 to 292 s each on 8 vCPUs (AMD EPYC, Intel Xeon).", "rev-vdW-DF2 and RPBE single points, 2 runs (101 atoms): 41 to 45 s each on 8 vCPUs (AMD EPYC, Intel Xeon).", "HSE06 single point, 2 runs (101 atoms): 276 to 348 s each on 8 vCPUs (AMD EPYC).", "ωB97M-V single point, 2 runs (101 atoms): 752 to 773 s each on 8 vCPUs (AMD EPYC)."]}